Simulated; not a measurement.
{"formula": "DyPtSb", "space_group": "F-43m", "property": "Raman spectrum", "method": {"name": "harmonic modes at Γ, from force constants, Born charges and Raman tensors by perturbation theory in r²SCAN, with Placzek's formula for a powder's areas at 532 nm and 300 K, off resonance", "program": "Our DFT code, with our own scripts for the modes, their symmetries and their areas", "known_error": "In our tests on 40 insulators, half of 110 measured Raman lines were met within 1.4%, and nine in ten within 7%."}, "notes": ["Strongest means of largest area. Widths aren't calculated, and a narrow line may stand taller.", "Only a few kinds of bond are examined in naming a mode's motion, so it may also stretch others.", "Polar modes are given at their transverse frequencies, with only the Raman area that is scattered within about 15 cm⁻¹ of those. Their longitudinal and oblique waves scatter at other frequencies, and are left out of the lines, the total and the shares.", "Our tests of these vibrations against measurement had no crystal with a partly filled 4f shell in the core.", "Stability away from Γ wasn't calculated.", "The values leave out spin–orbit coupling.", "The remaining notes are on the crystal's structure and ground state.", "Dy is calculated as trivalent, with its 4f electrons held in the core, so their moment and levels are left out. Its PAW file is pslibrary's, regenerated with an added f projector that was set by agreement with VASP.", "The ground state's band edges weren't searched for again with spin–orbit coupling, so its gap with that may be too wide. The ground state's two gaps alone don't show whether spin–orbit coupling has inverted the bands.", "With spin–orbit coupling a gap in r²SCAN is usually too narrow, unless the bands are inverted, so it needn't be nearer the real one than the gap without.", "The ground state's values with spin–orbit coupling are our DFT code's without it, plus the changes that VASP finds in r²SCAN, since our DFT code can't add it with our PAW files that hold 4f electrons in the core."], "caution": "Some of these results are doubtful; see the notes after them.", "values": {"lines_allowed_by_symmetry": 2, "strongest_line_cm-1": null, "strongest_line_percent_of_area": null, "strongest_line_efficiency_1e-9_per_cm_per_sr": null, "total_efficiency_1e-9_per_cm_per_sr": null, "lines": [{"frequency_cm-1": 126, "symmetry": "T2", "area_percent_of_strongest": null, "kinetic_energy_and_motion": "Pt 55%, Sb 36%; stretches Pt–Sb"}, {"frequency_cm-1": 152, "symmetry": "T2", "area_percent_of_strongest": null, "kinetic_energy_and_motion": "Dy 57%, Sb 39%"}], "optical_modes_by_where_symmetry_allows_them": {"Raman and infrared": "2T2"}, "mean_electronic_permittivity": 17.94}, "structure": {"cell": {"a": 6.568}, "sites": [["Dy", "4a", 0, 0, 0], ["Pt", "4c", 0.25, 0.25, 0.25], ["Sb", "4b", 0.5, 0.5, 0.5]], "relaxed_in": "r²SCAN", "starting_structure": "a calculated one from the Materials Project"}, "ground_state": {"method": "r²SCAN", "program": "our DFT code", "energy_above_hull_meV_per_atom": 0, "magnetic_order_without_4f_moments": "none"}, "notes_on_the_results": {"notes": ["In r²SCAN the least direct gap is only 0.44 eV, under our limit of 0.7 eV, below which a response of third order depends strongly on the gap, and may not be converged. So the lines' areas are unsettled, and nothing that rests on them counts as a value.", "By the unsettled areas, the line of largest area, at 126 cm⁻¹ and of symmetry T2, has an efficiency of 107091 × 10⁻⁹ per cm and steradian, and 84% of the area of all the transverse lines. Together, they have 127702 × 10⁻⁹ per cm and steradian.", "With a least direct gap of only 0.44 eV in r²SCAN, the Raman strengths are rough, and in our test a gap of 1.2 eV gave ZnO the wrong strongest line. They grow fast as a gap narrows, so any error in the gap shows in them, and a laser of 2.33 eV that is near the real gap, or above it, gives other strengths, by resonance.", "The remaining notes are on the crystal's structure and ground state.", "Without spin–orbit coupling, a narrow gap in r²SCAN of a compound of Sb, Te, Hg or Tl can be too wide as well as too narrow."]}, "run_times": {"this_property": ["Our DFT code, r²SCAN DFPT Γ-point phonons, permittivity and Born charges with their ground state (3 atoms, 8×8×8 k-mesh, 10×10×10 non-uniform k-mesh for the field's response in a reduced basis): 2.3 min on 4 vCPUs (AMD EPYC).", "Our DFT code, r²SCAN DFPT Raman tensors and χ⁽²⁾ with their ground state (3 atoms, 5×5×5 k-mesh, 8×8×8 non-uniform k-mesh for the field's response in a reduced basis): 2.1 min on 16 vCPUs (AMD EPYC).", "Together these used 44 vCPU-minutes."]}}